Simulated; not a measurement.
{"subject": "Diffusion of Ni in place of Si, with one Si vacancy, along the (011) twin boundary of TiSi2 (C54)", "series": ["Vacancies, alone or with a guest, diffusing along the (011) twin boundary of TiSi2 (C54), in which the moving element changes", "Diffusion of Ni in place of Si, with one Si vacancy, along grain boundaries of TiSi2 (C54), in which the boundary changes"], "method": "Plane-wave PAW r²SCAN, at a cutoff of 480 eV, with no spin–orbit coupling, zero-point energy, tunnelling or entropy. The periodic cell has 192 sites and one defect, 11.2 Å from its images. Its size is fixed, as are the atoms at its second boundary, 12.0 Å away. The perfect crystal's cell has 96 sites, and meshes that are about as dense. A learned potential proposed the defect's forms and the hops between them, some of several atoms at once, within about 4.5 Å of the boundary. An optimiser of ours then relaxed on r²SCAN's forces the forms that might be lowest, and the forms and saddles of the lowest routes, aiming at 0.03 eV/Å, on 4 k-points and with a Gaussian smearing of 0.25 eV. Hops in which atoms pass from site to site in a ring round the cell, or that take an antisite about half its width from the rest of the defect, were left out. Each relaxed hop was traced from end to end, in steps that move no atom by more than about 1 Å, so a short one may have no points but its ends and its top. No frequencies were calculated. Each energy is a single point on 22 k-points, with a search for lower electronic states, extrapolated from a smearing of 0.15 eV. There the program solves a few k-points and interpolates to the rest, and the search's trials take a coarser mesh. The other methods are such single points on r²SCAN's deciding structures, on 22 k-points, scaled to their own volume of TiSi2: PBEsol (360 eV, lengths × 0.996) and RPBE (360 eV, lengths × 1.0114). Lengths, charges and moments are r²SCAN's. A route is a chain of hops that carries Ni on without end, at least partly along the named direction, and its migration barrier is its highest point over that defect's lowest form. A guest and its vacancy or extra atom travel together, within about half the cell's width, so routes on which they part are left out. Of the host's atoms only Si was sent from site to site, so forms and routes with antisites weren't sought, though any that turned up count. They could raise or lower the barrier. Each migration barrier counts from the lowest state in its own cell, so where the boundary binds the mover it can have a higher one than the crystal and still carry more.", "known_errors": "In random cases without a gap, a second search, twice as hard and on another potential, changed the easiest direction's value by 0.03 eV on average (2% of the mean value), and by over 0.1 eV in 4 of 32, and the other direction's by 0.02 eV on average (1% of the mean value), and by over 0.1 eV in 3 of 32. In tests, mostly of metals' grain boundaries, a new search in a cell of about twice the area changed the easiest direction's value by 0.15 eV on average (8% of the mean value), and by over 0.1 eV in 7 of 12, and the other direction's by 0.13 eV on average (6% of the mean value), and by over 0.1 eV in 3 of 11. One ordered boundary or interface at 0 K isn't a real one, which is more disordered and has many routes. ", "lab_check": "Too few measurements could be compared to pass or fail our migration barriers in conducting compounds. The mean error of r²SCAN was 1.56 eV for 3 loosely measured activation energies of guests in films of TiN (205% of their size, with all of ours too high). Such measurements disagree widely, and a film may have open gaps between its grains.", "clean_boundary": {"method": "r²SCAN", "crystal": "C54", "disorientation_deg": 88.03, "energy_J_m2": 0.273, "excess_volume_A": 0.12, "work_of_separation_J_m2": 3.71, "roomiest_hole_radius_A": 2.19, "roomiest_hole_radius_in_the_bulk_A": 1.74, "repeat_in_coincidence_cells": 1, "found_by": "A search of 1,394 trials on interatomic potentials, ranked by the learned PET-MAD, varied the grains' slide, the boundary's number of atoms and its repeat, at the crystal's composition. r²SCAN relaxed the lowest candidates, and this is the lowest of those that ended soundly, or the simplest that ties with it."}, "in_the_perfect_crystal": [{"defect": "Ni in place of Si, with one Si vacancy", "searched": {"PET-MAD": {"starts": 48, "forms": 29, "paths": 323}, "r²SCAN": {"forms": 6, "paths": 4, "further_tops_looked_at": 14}}, "forms": [{"form": "A", "Ni": {"neighbours_A": {"Si": [2.42, 2.42, 2.42, 2.43], "Ti": [2.5, 2.51]}, "next_atom_beyond_those_A": 3.14, "Voronoi_volume_A3": 15.8, "from_the_nearest_Si_site_A": 1.33, "Bader_charge_e": -0.54, "moment_muB": 0.0}, "emptiest_Si_site_before_it_was_emptied": {"neighbours_A": {"Si": [2.52, 2.52, 2.67, 2.79, 2.79, 3.19, 3.19, 3.19, 3.19], "Ti": [2.55, 2.55, 2.74, 2.74, 2.78]}, "next_atom_beyond_those_A": 4.18, "Voronoi_volume_A3": 13.9}, "nearest_atom_to_that_site_now_A": 1.35, "Ni_to_that_A": 1.35, "over_the_lowest_form_eV": {"r²SCAN": 0.0}}, {"form": "B", "Ni": {"neighbours_A": {"Si": [2.39, 2.51, 2.54, 2.6, 2.65], "Ti": [2.55, 2.63, 2.67, 2.73, 2.84]}, "next_atom_beyond_those_A": 3.21, "Voronoi_volume_A3": 13.4, "from_the_nearest_Si_site_A": 0.13, "Bader_charge_e": -0.61, "moment_muB": 0.0}, "emptiest_Si_site_before_it_was_emptied": {"neighbours_A": {"Si": [2.52, 2.52, 2.67, 2.79, 2.79, 3.19, 3.19, 3.19, 3.19], "Ti": [2.55, 2.55, 2.74, 2.74, 2.78]}, "next_atom_beyond_those_A": 4.18, "Voronoi_volume_A3": 13.9}, "nearest_atom_to_that_site_now_A": 2.54, "Ni_to_that_A": 3.07, "over_the_lowest_form_eV": {"r²SCAN": 0.24}}, {"form": "C", "Ni": {"neighbours_A": {"Si": [2.41, 2.45, 2.46, 2.67, 3.01], "Ti": [2.56, 2.62, 2.69, 2.73, 2.85]}, "next_atom_beyond_those_A": 3.16, "Voronoi_volume_A3": 14.1, "from_the_nearest_Si_site_A": 0.13, "Bader_charge_e": -0.7, "moment_muB": -0.0}, "emptiest_Si_site_before_it_was_emptied": {"neighbours_A": {"Si": [2.52, 2.52, 2.67, 2.79, 2.79, 3.19, 3.19, 3.19, 3.19], "Ti": [2.55, 2.55, 2.74, 2.74, 2.78]}, "next_atom_beyond_those_A": 4.18, "Voronoi_volume_A3": 13.9}, "nearest_atom_to_that_site_now_A": 2.5, "Ni_to_that_A": 2.89, "over_the_lowest_form_eV": {"r²SCAN": 0.39}}, {"form": "D", "Ni": {"neighbours_A": {"Si": [2.22, 2.22], "Ti": [2.53, 2.53, 2.55, 2.78, 2.8]}, "next_atom_beyond_those_A": 3.61, "Voronoi_volume_A3": 16.2, "from_the_nearest_Si_site_A": 1.48, "Bader_charge_e": -1.05, "moment_muB": -0.0}, "emptiest_Si_site_before_it_was_emptied": {"neighbours_A": {"Si": [2.52, 2.52, 2.67, 2.79, 2.79, 3.19, 3.19, 3.19, 3.19], "Ti": [2.55, 2.55, 2.74, 2.74, 2.78]}, "next_atom_beyond_those_A": 4.18, "Voronoi_volume_A3": 13.9}, "nearest_atom_to_that_site_now_A": 1.5, "Ni_to_that_A": 1.5, "over_the_lowest_form_eV": {"r²SCAN": 0.56}}], "main_hops": [{"hop": 1, "between_forms": ["C", "D"], "atoms_that_move_A": [["Ni", 1.56]], "Ni_at_the_top": {"neighbours_A": {"Si": [2.27, 2.38], "Ti": [2.5, 2.53, 2.55, 2.65]}, "next_atom_beyond_those_A": 3.02, "Voronoi_volume_A3": 15.6, "Bader_charge_e": -0.82, "moment_muB": -0.0}, "top_over_its_two_ends_eV": {"r²SCAN": [0.25, 0.08]}, "top_over_the_lowest_form_eV": {"r²SCAN": 0.64}}, {"hop": 2, "between_forms": ["C", "B"], "atoms_that_move_A": [["Si", 2.64]], "Si_at_the_top": {"neighbours_A": {"Si": [2.44], "Ti": [2.46, 2.52], "Ni": [2.49]}, "next_atom_beyond_those_A": 2.86, "Voronoi_volume_A3": 17.2, "Bader_charge_e": -0.56, "moment_muB": 0.0}, "top_over_its_two_ends_eV": {"r²SCAN": [0.46, 0.61]}, "top_over_the_lowest_form_eV": {"r²SCAN": 0.85}}], "lowest_route_in_any_direction": {"hops_in_a_repeat": 14, "repeat_A": 4.75, "highest_hop": 2, "migration_barrier_eV": {"r²SCAN": 0.85, "PBEsol": 0.8, "RPBE": 0.78}}}], "at_the_boundary": [{"defect": "Ni in place of Si, with one Si vacancy", "searched": {"PET-MAD": {"starts": 102, "forms": 103, "paths": 497}, "r²SCAN": {"forms": 23, "paths": 22, "further_tops_looked_at": 22}}, "forms": [{"form": "A", "Ni": {"height_A": 1.15, "neighbours_A": {"Si": [2.25, 2.29]}, "next_atom_beyond_those_A": 2.52, "Voronoi_volume_A3": 13.2, "from_the_nearest_Si_site_A": 0.1, "Bader_charge_e": -0.73, "moment_muB": 0.0}, "emptiest_Si_site_before_it_was_emptied": {"height_A": 1.99, "neighbours_A": {"Si": [2.47, 2.57, 2.7, 2.71, 2.72, 3.2, 3.2, 3.25], "Ti": [2.57, 2.58, 2.75, 2.76, 2.77]}, "next_atom_beyond_those_A": 3.91, "Voronoi_volume_A3": 14.1}, "nearest_atom_to_that_site_now_A": 1.66, "Ni_to_that_A": 2.56, "host_atoms_well_off_their_sites": 1, "over_the_lowest_form_eV": {"r²SCAN": 0.0}}, {"form": "B", "Ni": {"height_A": 1.16, "neighbours_A": {"Si": [2.24, 2.36, 2.55, 2.6], "Ti": [2.54, 2.66, 2.72, 2.75, 2.79]}, "next_atom_beyond_those_A": 2.98, "Voronoi_volume_A3": 13.5, "from_the_nearest_Si_site_A": 0.04, "Bader_charge_e": -0.65, "moment_muB": -0.0}, "emptiest_Si_site_before_it_was_emptied": {"height_A": 1.15, "neighbours_A": {"Si": [2.31, 2.47, 2.7, 2.71], "Ti": [2.48, 2.59, 2.66, 2.79, 2.84]}, "next_atom_beyond_those_A": 3.07, "Voronoi_volume_A3": 14.1}, "nearest_atom_to_that_site_now_A": 2.24, "Ni_to_that_A": 3.96, "over_the_lowest_form_eV": {"r²SCAN": 0.27}}, {"form": "C", "Ni": {"height_A": 2.07, "neighbours_A": {"Si": [2.32, 2.39, 2.43, 2.43, 2.45], "Ti": [2.62, 2.68, 2.75, 2.79, 2.89]}, "next_atom_beyond_those_A": 3.15, "Voronoi_volume_A3": 12.7, "from_the_nearest_Si_site_A": 0.1, "Bader_charge_e": -0.66, "moment_muB": 0.0}, "emptiest_Si_site_before_it_was_emptied": {"height_A": 1.15, "neighbours_A": {"Si": [2.31, 2.47, 2.7, 2.71], "Ti": [2.48, 2.59, 2.66, 2.79, 2.84]}, "next_atom_beyond_those_A": 3.07, "Voronoi_volume_A3": 14.1}, "nearest_atom_to_that_site_now_A": 2.42, "Ni_to_that_A": 4.15, "over_the_lowest_form_eV": {"r²SCAN": 0.28}}, {"form": "D", "Ni": {"height_A": 1.18, "neighbours_A": {"Si": [2.24, 2.4, 2.54, 2.61], "Ti": [2.52, 2.66, 2.7, 2.8, 2.83]}, "next_atom_beyond_those_A": 2.96, "Voronoi_volume_A3": 13.6, "from_the_nearest_Si_site_A": 0.05, "Bader_charge_e": -0.63, "moment_muB": 0.0}, "emptiest_Si_site_before_it_was_emptied": {"height_A": 1.15, "neighbours_A": {"Si": [2.31, 2.47, 2.7, 2.71], "Ti": [2.48, 2.59, 2.66, 2.79, 2.84]}, "next_atom_beyond_those_A": 3.07, "Voronoi_volume_A3": 14.1}, "nearest_atom_to_that_site_now_A": 2.2, "Ni_to_that_A": 5.35, "over_the_lowest_form_eV": {"r²SCAN": 0.3}}, {"form": "E", "Ni": {"height_A": 0.06, "neighbours_A": {"Si": [2.18, 2.24, 2.3, 2.36], "Ti": [2.53, 2.57, 2.58]}, "next_atom_beyond_those_A": 3.22, "Voronoi_volume_A3": 13.9, "from_the_nearest_Si_site_A": 1.97, "Bader_charge_e": -0.97, "moment_muB": 0.0}, "emptiest_Si_site_before_it_was_emptied": {"height_A": 1.15, "neighbours_A": {"Si": [2.31, 2.47, 2.7, 2.71], "Ti": [2.48, 2.59, 2.66, 2.79, 2.84]}, "next_atom_beyond_those_A": 3.07, "Voronoi_volume_A3": 14.1}, "nearest_atom_to_that_site_now_A": 2.14, "Ni_to_that_A": 2.14, "over_the_lowest_form_eV": {"r²SCAN": 0.4}}, {"form": "F", "Ni": {"height_A": 1.16, "neighbours_A": {"Si": [2.25, 2.39, 2.55, 2.63], "Ti": [2.54, 2.66, 2.71, 2.72, 2.78]}, "next_atom_beyond_those_A": 2.98, "Voronoi_volume_A3": 13.5, "from_the_nearest_Si_site_A": 0.04, "Bader_charge_e": -0.64, "moment_muB": 0.0}, "emptiest_Si_site_before_it_was_emptied": {"height_A": 1.99, "neighbours_A": {"Si": [2.47, 2.57, 2.7, 2.71, 2.72, 3.2, 3.2, 3.25], "Ti": [2.57, 2.58, 2.75, 2.76, 2.77]}, "next_atom_beyond_those_A": 3.91, "Voronoi_volume_A3": 14.1}, "nearest_atom_to_that_site_now_A": 2.44, "Ni_to_that_A": 5.23, "over_the_lowest_form_eV": {"r²SCAN": 0.57}}, {"form": "G", "Ni": {"height_A": 1.89, "neighbours_A": {"Si": [2.2, 2.22, 2.25, 2.38], "Ti": [2.52, 2.6, 2.7, 2.72]}, "next_atom_beyond_those_A": 2.98, "Voronoi_volume_A3": 12.4, "from_the_nearest_Si_site_A": 1.3, "Bader_charge_e": -1.08, "moment_muB": -0.0}, "emptiest_Si_site_before_it_was_emptied": {"height_A": 1.15, "neighbours_A": {"Si": [2.31, 2.47, 2.7, 2.71], "Ti": [2.48, 2.59, 2.66, 2.79, 2.84]}, "next_atom_beyond_those_A": 3.07, "Voronoi_volume_A3": 14.1}, "nearest_atom_to_that_site_now_A": 1.92, "Ni_to_that_A": 3.35, "host_atoms_well_off_their_sites": 1, "over_the_lowest_form_eV": {"r²SCAN": 0.82}}], "main_hops": [{"hop": 1, "between_forms": ["B", "E"], "atoms_that_move_A": [["Ni", 2.04]], "Ni_at_the_top": {"height_A": 0.72, "neighbours_A": {"Si": [2.18, 2.23, 2.35], "Ti": [2.47, 2.59, 2.61]}, "next_atom_beyond_those_A": 3.12, "Voronoi_volume_A3": 14.4, "Bader_charge_e": -0.8, "moment_muB": 0.0}, "top_over_its_two_ends_eV": {"r²SCAN": [0.67, 0.54]}, "top_over_the_lowest_form_eV": {"r²SCAN": 0.94}}, {"hop": 2, "between_forms": ["F", "D"], "atoms_that_move_A": [["Si", 2.47]], "Si_at_the_top": {"height_A": 1.32, "neighbours_A": {"Si": [2.46, 2.67, 2.8, 2.9], "Ti": [2.48, 2.51, 3.01]}, "next_atom_beyond_those_A": 3.14, "Voronoi_volume_A3": 17.6, "Bader_charge_e": -0.48, "moment_muB": 0.0}, "top_over_its_two_ends_eV": {"r²SCAN": [0.45, 0.72]}, "top_over_the_lowest_form_eV": {"r²SCAN": 1.02}}, {"hop": 3, "between_forms": ["one that isn't listed", "one that isn't listed"], "atoms_that_move_A": [["Si", 2.79], ["Si", 1.28]], "Si_at_the_top": {"height_A": 1.35, "neighbours_A": {"Ti": [2.47, 2.48, 3.0], "Si": [2.48, 2.7, 2.78, 2.87]}, "next_atom_beyond_those_A": 3.17, "Voronoi_volume_A3": 17.6, "Bader_charge_e": -0.51, "moment_muB": 0.0}, "top_over_the_lowest_form_eV": {"r²SCAN": 1.1}}, {"hop": 4, "between_forms": ["G", "C"], "atoms_that_move_A": [["Ni", 1.36], ["Si", 1.13], ["Si", 1.06]], "Ni_at_the_top": {"height_A": 1.96, "neighbours_A": {"Si": [2.25, 2.26, 2.31, 2.44], "Ti": [2.59, 2.61, 2.63, 2.67]}, "next_atom_beyond_those_A": 3.07, "Voronoi_volume_A3": 12.9, "Bader_charge_e": -0.82, "moment_muB": -0.0}, "top_over_its_two_ends_eV": {"r²SCAN": [0.29, 0.83]}, "top_over_the_lowest_form_eV": {"r²SCAN": 1.11}}], "lowest_route_along_[100]": {"hops_in_a_repeat": 17, "repeat_A": {"[100]": 4.78, "[01-1]": 0.0}, "highest_hop": 4, "migration_barrier_eV": {"r²SCAN": 1.11, "PBEsol": 1.11, "RPBE": 1.03}}, "lowest_route_along_[01-1]": {"hops_in_a_repeat": 12, "repeat_A": {"[100]": 0.0, "[01-1]": 5.92}, "highest_hop": 2, "migration_barrier_eV": {"r²SCAN": 1.02, "PBEsol": 0.93, "RPBE": 0.88}}}], "result": {"in the perfect crystal": {"migration_barrier_eV": {"r²SCAN": 0.85, "PBEsol": 0.8, "RPBE": 0.78}}, "along [100]": {"migration_barrier_eV": {"r²SCAN": 1.11, "PBEsol": 1.11, "RPBE": 1.03}}, "along [01-1]": {"migration_barrier_eV": {"r²SCAN": 1.02, "PBEsol": 0.93, "RPBE": 0.88}}, "segregation_energy_eV_negative_if_bound": {"r²SCAN": -0.75, "PBEsol": -0.79, "RPBE": -0.69}, "easiest_top_over_the_lowest_state_in_the_perfect_crystal_eV": {"r²SCAN": 0.27, "PBEsol": 0.13, "RPBE": 0.19}, "easiest_direction_less_the_perfect_crystal_eV": {"r²SCAN": 0.17, "PBEsol": 0.13, "RPBE": 0.1}, "agreement": "The methods agree on the sign. In r²SCAN, PBEsol and RPBE the migration barrier is higher along the boundary. They span 0.07 eV, or 41% of the largest.", "with_the_segregation_energy_counted": {"about": "That difference plus the segregation energy is the change in the activation energy of the flux that this defect carries, while it's dilute and in equilibrium with the perfect crystal. A strongly bound one soon fills its sites, and then gains less. Another defect may carry more.", "easiest_direction_less_the_perfect_crystal_eV": {"r²SCAN": -0.58, "PBEsol": -0.66, "RPBE": -0.59}, "agreement": "The methods agree on the sign. In r²SCAN, PBEsol and RPBE that flux has a lower activation energy along the boundary. They span 0.08 eV, or 12% of the largest."}, "log10_rates": {"about": "The common logarithm of (kT/h) exp(−E/kT), per second, with that migration barrier as E. The prefactor is assumed, and entropies and correlation are left out, so it may be off by a few powers of ten. It's for a defect that is already there.", "at_100_C": {"easiest direction": {"r²SCAN": -0.9, "PBEsol": 0.3, "RPBE": 1.0, "spread": 1.9}, "perfect crystal": {"r²SCAN": 1.4, "PBEsol": 2.1, "RPBE": 2.4, "spread": 1.0}}, "at_400_C": {"easiest direction": {"r²SCAN": 5.5, "PBEsol": 6.2, "RPBE": 6.6, "spread": 1.1}, "perfect crystal": {"r²SCAN": 6.8, "PBEsol": 7.2, "RPBE": 7.3, "spread": 0.5}}}}, "structures": {"of": "Ni in place of Si, with one Si vacancy, at the boundary, relaxed in r²SCAN", "cell_A": [[9.5577, 5.9227, 0.0], [-9.5577, 5.9227, 0.0], [0.0, 0.0, 23.9105]], "boundary_at_z_A": 11.96, "symbols": "Ti Ti Ti Ti Ti Ti Ti Ti Si Si Si Si Si Si Si Si Si Si Si Si Si Si Si Si Si Si Si Si Si Si Si Si Si Si Si Si Si Si Si Si Ti Ti Ti Ti Ti Ti Ti Ti Ti Ti Ti Ti Ti Ti Ti Ti Ti Ti Ti Ti Ti Ti Ti Ti Ti Ti Ti Ti Ti Ti Ti Ti Ti Ti Ti Ti Ti Ti Ti Ti Ti Ti Ti Ti Ti Ti Ti Ti Ti Ti Ti Ti Ti Ti Ti Ti Si Si Si Si Si Si Si Si Si Si Si Si Si Si Si Si Si Si Si Si Si Si Si Si Si Si Si Si Si Si Si Si Si Si Si Si Si Si Si Si Si Si Si Si Si Si Si Si Si Si Si Si Si Si Si Si Si Si Si Si Si Si Si Si Si Si Si Si Si Si Si Si Si Si Si Si Si Si Si Si Si Si Si Si Si Si Si Si Si Si Si Si Si Si Ni", "lowest_form_A": [[-4.14, 10.6, 0.0], [-0.64, 7.63, 0.0], [0.64, 4.67, 0.0], [4.14, 1.71, 0.0], [0.64, 10.6, 0.0], [4.14, 7.63, 0.0], [5.42, 10.6, 0.0], [8.92, 7.63, 0.0], [-1.78, 11.53, 1.15], [-3.0, 8.57, 1.15], [-0.6, 9.53, 1.99], [-4.18, 6.57, 1.99], [-0.6, 9.53, 21.92], [-4.18, 6.57, 21.92], [-3.0, 8.57, 22.76], [-1.78, 11.53, 22.76], [3.0, 5.61, 1.15], [1.78, 2.65, 1.15], [4.18, 3.61, 1.99], [0.6, 0.65, 1.99], [4.18, 3.61, 21.92], [0.6, 0.65, 21.92], [1.78, 2.65, 22.76], [3.0, 5.61, 22.76], [3.0, 11.53, 1.15], [1.78, 8.57, 1.15], [4.18, 9.53, 1.99], [0.6, 6.57, 1.99], [4.18, 9.53, 21.92], [0.6, 6.57, 21.92], [1.78, 8.57, 22.76], [3.0, 11.53, 22.76], [7.78, 11.53, 1.15], [6.56, 8.57, 1.15], [8.95, 9.53, 1.99], [5.38, 6.57, 1.99], [8.95, 9.53, 21.92], [5.38, 6.57, 21.92], [6.56, 8.57, 22.76], [7.78, 11.53, 22.76], [-1.78, 7.5, 3.03], [-3.0, 10.46, 3.03], [-0.6, 7.4, 5.99], [-4.19, 10.37, 6.0], [-3.05, 10.27, 8.87], [-1.81, 7.27, 8.88], [-0.66, 7.08, 12.0], [-4.11, 10.11, 11.96], [-2.99, 10.27, 14.96], [-1.78, 7.3, 14.98], [-4.18, 10.36, 17.93], [-0.6, 7.4, 17.93], [-1.78, 7.5, 20.88], [-3.0, 10.46, 20.88], [3.0, 1.58, 3.03], [1.78, 4.54, 3.03], [4.17, 1.48, 5.97], [0.59, 4.43, 5.98], [1.77, 4.35, 8.94], [3.0, 1.38, 8.94], [4.12, 1.22, 11.94], [0.63, 4.21, 11.97], [1.78, 4.35, 14.99], [2.99, 1.38, 14.99], [0.6, 4.44, 17.93], [4.18, 1.48, 17.93], [3.0, 1.57, 20.88], [1.78, 4.53, 20.88], [3.0, 7.5, 3.03], [1.78, 10.45, 3.03], [4.18, 7.4, 5.99], [0.59, 10.36, 5.99], [1.78, 10.25, 8.9], [2.98, 7.32, 8.93], [4.1, 7.18, 11.96], [0.52, 10.15, 11.92], [1.77, 10.26, 14.99], [3.0, 7.31, 14.97], [0.6, 10.36, 17.93], [4.19, 7.4, 17.93], [3.0, 7.5, 20.88], [1.78, 10.46, 20.88], [7.78, 7.5, 3.03], [6.56, 10.46, 3.02], [8.96, 7.4, 5.96], [5.37, 10.36, 5.97], [6.55, 10.28, 8.92], [7.78, 7.23, 8.99], [8.98, 7.24, 12.02], [5.4, 10.11, 11.95], [6.55, 10.26, 14.99], [7.76, 7.3, 14.95], [5.37, 10.36, 17.93], [8.96, 7.4, 17.94], [7.78, 7.5, 20.88], [6.56, 10.46, 20.88], [-4.19, 8.43, 3.98], [-0.59, 11.39, 3.98], [-1.79, 9.44, 5.03], [-3.0, 6.48, 5.02], [-1.77, 11.31, 6.98], [-3.01, 8.32, 6.91], [-4.21, 6.38, 7.98], [-0.64, 9.36, 8.01], [-4.1, 8.24, 10.01], [-2.99, 6.23, 10.81], [-3.02, 6.22, 13.12], [-1.75, 9.2, 13.05], [-4.18, 8.22, 13.94], [-0.62, 11.19, 13.98], [-0.6, 9.34, 15.93], [-4.19, 6.37, 15.93], [-2.99, 8.32, 16.97], [-1.79, 11.29, 16.97], [-2.99, 6.48, 18.88], [-1.79, 9.44, 18.88], [-0.59, 11.39, 19.93], [-4.19, 8.43, 19.93], [0.59, 2.51, 3.98], [4.19, 5.47, 3.98], [2.98, 3.52, 5.03], [1.78, 0.56, 5.02], [2.98, 5.36, 6.94], [1.77, 2.38, 6.94], [0.57, 0.47, 7.98], [4.17, 3.4, 7.98], [0.59, 2.31, 9.96], [4.22, 5.3, 9.99], [3.02, 3.27, 10.79], [1.66, 0.28, 10.75], [1.78, 0.31, 13.09], [3.01, 3.27, 13.1], [0.63, 2.32, 13.99], [4.19, 5.27, 13.95], [4.19, 3.41, 15.92], [0.59, 0.45, 15.93], [1.79, 2.4, 16.98], [2.99, 5.36, 16.98], [1.79, 0.56, 18.89], [2.99, 3.52, 18.89], [4.19, 5.47, 19.93], [0.59, 2.51, 19.93], [0.59, 8.43, 3.98], [4.19, 11.39, 3.98], [2.99, 9.44, 5.02], [1.79, 6.48, 5.03], [2.99, 11.29, 6.93], [1.78, 8.32, 6.93], [0.58, 6.39, 8.0], [4.21, 9.33, 7.99], [0.45, 8.3, 9.99], [4.15, 11.19, 9.96], [2.98, 9.19, 10.78], [1.73, 6.27, 10.8], [1.77, 6.23, 13.11], [2.96, 9.2, 13.1], [0.58, 8.24, 13.94], [4.16, 11.18, 13.95], [4.18, 9.33, 15.93], [0.59, 6.37, 15.94], [1.79, 8.32, 16.98], [2.99, 11.28, 16.98], [1.79, 6.48, 18.89], [2.99, 9.44, 18.89], [4.19, 11.39, 19.93], [0.59, 8.43, 19.93], [5.37, 8.42, 3.98], [8.97, 11.39, 3.98], [7.76, 9.44, 5.02], [6.57, 6.48, 5.03], [7.76, 11.27, 6.92], [6.58, 8.32, 6.95], [5.38, 6.4, 8.02], [8.95, 9.31, 7.98], [5.37, 8.22, 9.93], [8.93, 11.17, 9.96], [7.74, 9.15, 10.8], [7.61, 5.45, 10.92], [6.55, 6.25, 12.97], [7.77, 9.21, 13.11], [5.38, 8.22, 13.94], [8.95, 11.17, 13.98], [8.96, 9.33, 15.94], [5.37, 6.38, 15.92], [6.57, 8.32, 16.97], [7.77, 11.28, 16.98], [6.57, 6.48, 18.88], [7.77, 9.44, 18.89], [8.97, 11.39, 19.93], [5.37, 8.43, 19.93], [-1.8, 9.09, 10.8]], "top_of_the_easiest_route_A": [[-4.14, 10.6, 0.0], [-0.64, 7.63, 0.0], [0.64, 4.67, 0.0], [4.14, 1.71, 0.0], [0.64, 10.6, 0.0], [4.14, 7.63, 0.0], [5.42, 10.6, 0.0], [8.92, 7.63, 0.0], [-1.78, 11.53, 1.15], [-3.0, 8.57, 1.15], [-0.6, 9.53, 1.99], [-4.18, 6.57, 1.99], [-0.6, 9.53, 21.92], [-4.18, 6.57, 21.92], [-3.0, 8.57, 22.76], [-1.78, 11.53, 22.76], [3.0, 5.61, 1.15], [1.78, 2.65, 1.15], [4.18, 3.61, 1.99], [0.6, 0.65, 1.99], [4.18, 3.61, 21.92], [0.6, 0.65, 21.92], [1.78, 2.65, 22.76], [3.0, 5.61, 22.76], [3.0, 11.53, 1.15], [1.78, 8.57, 1.15], [4.18, 9.53, 1.99], [0.6, 6.57, 1.99], [4.18, 9.53, 21.92], [0.6, 6.57, 21.92], [1.78, 8.57, 22.76], [3.0, 11.53, 22.76], [7.78, 11.53, 1.15], [6.56, 8.57, 1.15], [8.95, 9.53, 1.99], [5.38, 6.57, 1.99], [8.95, 9.53, 21.92], [5.38, 6.57, 21.92], [6.56, 8.57, 22.76], [7.78, 11.53, 22.76], [-1.78, 7.5, 3.03], [-3.0, 10.46, 3.03], [-0.6, 7.4, 5.99], [-4.18, 10.36, 5.98], [-3.0, 10.29, 8.9], [-1.78, 7.24, 8.88], [-0.63, 7.08, 12.0], [-4.03, 10.09, 11.86], [-2.96, 10.25, 14.96], [-1.79, 7.32, 14.96], [-4.2, 10.36, 17.9], [-0.61, 7.41, 17.94], [-1.78, 7.5, 20.88], [-3.0, 10.46, 20.88], [3.0, 1.57, 3.03], [1.78, 4.54, 3.03], [4.18, 1.47, 5.98], [0.6, 4.43, 5.97], [1.81, 4.33, 8.96], [3.01, 1.38, 8.94], [4.14, 1.22, 11.92], [0.65, 4.2, 11.99], [1.72, 4.35, 15.01], [2.99, 1.39, 14.99], [0.59, 4.45, 17.93], [4.18, 1.49, 17.91], [3.0, 1.57, 20.88], [1.78, 4.54, 20.88], [3.0, 7.49, 3.03], [1.78, 10.46, 3.03], [4.18, 7.4, 5.97], [0.59, 10.36, 6.0], [1.78, 10.25, 8.92], [3.0, 7.3, 8.94], [4.13, 7.12, 11.95], [0.62, 10.13, 11.96], [1.78, 10.27, 14.99], [3.01, 7.28, 15.0], [0.59, 10.37, 17.94], [4.18, 7.4, 17.95], [3.0, 7.5, 20.88], [1.78, 10.46, 20.88], [7.78, 7.5, 3.02], [6.56, 10.46, 3.02], [8.97, 7.4, 5.98], [5.37, 10.36, 5.97], [6.56, 10.25, 8.92], [7.78, 7.33, 8.91], [8.91, 7.16, 11.97], [5.4, 10.12, 11.96], [6.53, 10.24, 14.98], [7.79, 7.31, 14.97], [5.37, 10.36, 17.93], [8.96, 7.39, 17.94], [7.78, 7.5, 20.88], [6.56, 10.46, 20.88], [-4.19, 8.43, 3.98], [-0.58, 11.39, 3.98], [-1.78, 9.44, 5.03], [-2.99, 6.47, 5.02], [-1.79, 11.3, 6.93], [-2.99, 8.32, 6.93], [-4.19, 6.37, 7.98], [-0.63, 9.35, 8.04], [-4.05, 8.22, 9.99], [-0.66, 11.17, 9.96], [-2.97, 6.2, 10.81], [-3.04, 6.23, 13.12], [-1.72, 9.2, 13.01], [-4.22, 8.28, 13.9], [-0.6, 11.19, 13.96], [-0.59, 9.34, 15.94], [-4.2, 6.38, 15.92], [-3.0, 8.33, 16.96], [-1.8, 11.3, 16.96], [-3.0, 6.49, 18.88], [-1.79, 9.44, 18.88], [-0.59, 11.39, 19.93], [-4.2, 8.43, 19.92], [0.59, 2.5, 3.98], [4.19, 5.46, 3.98], [2.99, 3.52, 5.03], [1.79, 0.55, 5.03], [3.0, 5.35, 6.94], [1.79, 2.39, 6.94], [0.57, 0.45, 8.0], [4.21, 3.4, 8.0], [0.62, 2.31, 9.99], [4.2, 5.25, 9.91], [3.06, 3.33, 10.92], [1.75, 0.3, 10.79], [1.8, 0.32, 13.1], [3.49, 4.5, 13.28], [0.64, 2.31, 13.95], [4.15, 3.51, 15.82], [0.59, 0.46, 15.93], [1.79, 2.41, 16.98], [2.99, 5.38, 16.95], [1.79, 0.56, 18.89], [2.99, 3.53, 18.88], [4.19, 5.47, 19.93], [0.59, 2.51, 19.93], [0.59, 8.43, 3.98], [4.19, 11.39, 3.98], [2.99, 9.44, 5.03], [1.79, 6.48, 5.03], [2.99, 11.28, 6.94], [1.79, 8.31, 6.94], [0.6, 6.36, 7.99], [4.19, 9.33, 7.97], [0.51, 8.25, 9.99], [4.17, 11.18, 9.97], [2.98, 9.18, 10.81], [1.73, 6.24, 10.79], [1.76, 6.25, 13.13], [3.0, 9.17, 13.12], [0.57, 8.25, 13.97], [4.16, 11.18, 13.96], [4.18, 9.33, 15.94], [0.57, 6.38, 15.95], [1.79, 8.32, 16.98], [2.99, 11.28, 16.99], [1.79, 6.48, 18.89], [2.99, 9.44, 18.89], [4.19, 11.39, 19.93], [0.59, 8.43, 19.93], [5.37, 8.43, 3.98], [8.97, 11.39, 3.98], [7.77, 9.44, 5.01], [6.57, 6.48, 5.02], [7.77, 11.26, 6.92], [6.57, 8.33, 6.92], [5.38, 6.39, 7.96], [8.99, 9.33, 7.97], [5.38, 8.22, 9.97], [8.96, 11.16, 9.98], [7.78, 9.18, 10.81], [6.61, 6.23, 10.79], [6.5, 6.2, 13.12], [7.77, 9.18, 13.12], [5.35, 8.17, 13.96], [8.93, 11.16, 13.98], [8.95, 9.32, 15.95], [5.37, 6.38, 15.92], [6.55, 8.3, 16.97], [7.76, 11.28, 16.97], [6.56, 6.48, 18.89], [7.77, 9.44, 18.88], [8.96, 11.39, 19.93], [5.37, 8.43, 19.93], [-1.68, 9.16, 10.75]]}, "run_times": ["search for forms and paths on the learned potential PET-MAD (191 atoms): 2,635 s on 16 vCPUs (Intel Xeon).", "r²SCAN relaxations of forms, paths and saddles in the DFT code, 23 runs (191 atoms): 23 to 147 s each on one H100.", "force constants on the learned potential PET-MAD, from which DFT's optimiser starts, 20 runs (191 atoms): 59 to 257 s each on 8 vCPUs (AMD EPYC, Intel Xeon).", "search for forms and paths on the learned potential PET-MAD, 15 runs (95 to 191 atoms): 2 to 2,073 s each on 8 vCPUs (AMD EPYC, Intel Xeon).", "r²SCAN single point, with a search for lower electronic states, in the DFT code, 18 runs (95 to 192 atoms): 22 to 42 s each on one H100.", "PBEsol stresses of the perfect crystal, for its lattice, in the DFT code (6 atoms): 76 s on 16 vCPUs (AMD EPYC).", "PBEsol single point, with a search for lower electronic states, in the DFT code, 7 runs (95 to 192 atoms): 16 to 32 s each on one H100.", "RPBE stresses of the perfect crystal, for its lattice, in the DFT code (6 atoms): 59 s on 16 vCPUs (AMD EPYC).", "RPBE single point, with a search for lower electronic states, in the DFT code, 7 runs (95 to 192 atoms): 16 to 35 s each on one H100.", "r²SCAN relaxations of forms, paths and saddles in the DFT code, 17 runs (95 atoms): 307 to 1,504 s each on 8 vCPUs (AMD EPYC 9755).", "r²SCAN single point, with a search for lower electronic states, in the DFT code (96 atoms): 307 s on 8 vCPUs (AMD EPYC).", "PBEsol single point, with a search for lower electronic states, in the DFT code (96 atoms): 206 s on 8 vCPUs (AMD EPYC).", "RPBE single point, with a search for lower electronic states, in the DFT code (96 atoms): 165 s on 8 vCPUs (AMD EPYC)."]}